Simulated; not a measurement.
{"formula": "Sr2LaNbN4", "space_group": "Pmn2_1", "property": "infrared spectrum", "method": {"name": "r²SCAN, from the harmonic vibrations at Γ and the Born charges", "program": "dft", "known_error": "In our tests of r²SCAN on 200 measured infrared and Raman lines of 41 crystals, half of the frequencies were within 1.6% and nine in ten within 7%, soft ones worst, but no intensity was compared with a measurement."}, "notes": ["By symmetry, the optical modes are 10A2, seen in Raman spectra alone; and 13A1 + 9B1 + 13B2, seen in both Raman and infrared spectra.", "Only a few kinds of bond are examined in naming a mode's motion, so it may also stretch others.", "The lines are at their harmonic, transverse frequencies. Stability away from Γ wasn't calculated. Intensities are areas, averaged over directions and for a mole of the formula as it's written. A relative one has the largest as 100, and is null where symmetry forbids the line. Brackets give the direction of the field that is absorbed. Only the main shares of the kinetic energy are given.", "The remaining notes are on the crystal's structure and ground state.", "The gap in r²SCAN is typically 20 to 30% too narrow, by our tests."], "caution": "Some of these results are doubtful; see the notes after them.", "structure": {"cell": {"a": 7.767, "b": 7.113, "c": 5.64}, "sites": [["Sr", "4b", 0.2448, 0.1664, 0], ["La", "2a", 0, 0.3614, 0.494], ["Nb", "2a", 0, 0.6736, 0.9693], ["N", "2a", 0, 0.4047, 0.0546], ["N", "2a", 0, 0.6668, 0.6284], ["N", "4b", 0.2191, 0.8053, 0.0438]], "relaxed_in": "r²SCAN", "starting_structure": "a calculated one from the Alexandria database"}, "values": {"infrared_active_lines": 35, "strongest_line_cm-1": 539, "its_intensity_km_per_mol": 2698, "total_intensity_km_per_mol": 9637, "highest_polar_longitudinal_frequency_cm-1": 772, "lines": [{"frequency_cm-1": 56, "symmetry": "A2", "relative_intensity": null, "raman_active": true, "kinetic_energy": "La 40%, Sr 34%"}, {"frequency_cm-1": 94, "symmetry": "A2", "relative_intensity": null, "raman_active": true, "kinetic_energy": "Sr 62%, La 26%"}, {"frequency_cm-1": 94, "symmetry": "A1 (∥ c)", "relative_intensity": 0, "raman_active": true, "kinetic_energy": "La 68%, Sr 21%"}, {"frequency_cm-1": 105, "symmetry": "B2 (∥ b)", "relative_intensity": 0, "raman_active": true, "kinetic_energy": "La 80%, Sr 16%"}, {"frequency_cm-1": 106, "symmetry": "B1 (∥ a)", "relative_intensity": 0, "raman_active": true, "kinetic_energy": "Sr 73%, La 18%"}, {"frequency_cm-1": 118, "symmetry": "A2", "relative_intensity": null, "raman_active": true, "kinetic_energy": "Sr 85%"}, {"frequency_cm-1": 126, "symmetry": "A1 (∥ c)", "relative_intensity": 0, "raman_active": true, "kinetic_energy": "Sr 51%, Nb 32%"}, {"frequency_cm-1": 130, "symmetry": "B2 (∥ b)", "relative_intensity": 0, "raman_active": true, "kinetic_energy": "Nb 43%, Sr 37%, N 17%", "motion": "shifts NbN₄ groups"}, {"frequency_cm-1": 134, "symmetry": "B1 (∥ a)", "relative_intensity": 0, "raman_active": true, "kinetic_energy": "Sr 63%, La 34%"}, {"frequency_cm-1": 142, "symmetry": "A1 (∥ c)", "relative_intensity": 2, "raman_active": true, "kinetic_energy": "La 61%, Sr 35%"}, {"frequency_cm-1": 143, "symmetry": "A2", "relative_intensity": null, "raman_active": true, "kinetic_energy": "Sr 76%"}, {"frequency_cm-1": 149, "symmetry": "B1 (∥ a)", "relative_intensity": 0, "raman_active": true, "kinetic_energy": "Sr 95%"}, {"frequency_cm-1": 157, "symmetry": "B2 (∥ b)", "relative_intensity": 0, "raman_active": true, "kinetic_energy": "La 48%, Sr 43%"}, {"frequency_cm-1": 166, "symmetry": "A1 (∥ c)", "relative_intensity": 14, "raman_active": true, "kinetic_energy": "Sr 46%, Nb 28%"}, {"frequency_cm-1": 169, "symmetry": "B2 (∥ b)", "relative_intensity": 0, "raman_active": true, "kinetic_energy": "Sr 79%"}, {"frequency_cm-1": 189, "symmetry": "A2", "relative_intensity": null, "raman_active": true, "kinetic_energy": "Nb 34%, Sr 28%, N 20%"}, {"frequency_cm-1": 197, "symmetry": "A1 (∥ c)", "relative_intensity": 10, "raman_active": true, "kinetic_energy": "Sr 61%, Nb 19%"}, {"frequency_cm-1": 198, "symmetry": "B1 (∥ a)", "relative_intensity": 23, "raman_active": true, "kinetic_energy": "Nb 41%, N 28%, La 16%"}, {"frequency_cm-1": 199, "symmetry": "B2 (∥ b)", "relative_intensity": 3, "raman_active": true, "kinetic_energy": "Nb 31%, Sr 30%, La 20%"}, {"frequency_cm-1": 203, "symmetry": "A1 (∥ c)", "relative_intensity": 4, "raman_active": true, "kinetic_energy": "Sr 45%, Nb 27%, N 16%"}, {"frequency_cm-1": 212, "symmetry": "B2 (∥ b)", "relative_intensity": 8, "raman_active": true, "kinetic_energy": "Sr 52%, Nb 32%, N 16%"}, {"frequency_cm-1": 272, "symmetry": "A2", "relative_intensity": null, "raman_active": true, "kinetic_energy": "N 84%", "motion": "turns NbN₄ groups"}, {"frequency_cm-1": 274, "symmetry": "B2 (∥ b)", "relative_intensity": 0, "raman_active": true, "kinetic_energy": "N 84%", "motion": "turns NbN₄ groups"}, {"frequency_cm-1": 278, "symmetry": "B1 (∥ a)", "relative_intensity": 2, "raman_active": true, "kinetic_energy": "N 79%", "motion": "turns NbN₄ groups"}, {"frequency_cm-1": 288, "symmetry": "A1 (∥ c)", "relative_intensity": 0, "raman_active": true, "kinetic_energy": "N 83%", "motion": "turns NbN₄ groups"}, {"frequency_cm-1": 298, "symmetry": "A2", "relative_intensity": null, "raman_active": true, "kinetic_energy": "N 89%", "motion": "turns NbN₄ groups"}, {"frequency_cm-1": 316, "symmetry": "B1 (∥ a)", "relative_intensity": 0, "raman_active": true, "kinetic_energy": "N 99%", "motion": "turns NbN₄ groups"}, {"frequency_cm-1": 344, "symmetry": "A1 (∥ c)", "relative_intensity": 14, "raman_active": true, "kinetic_energy": "N 76%, Nb 23%", "motion": "bends NbN₄ groups"}, {"frequency_cm-1": 375, "symmetry": "B1 (∥ a)", "relative_intensity": 7, "raman_active": true, "kinetic_energy": "N 93%", "motion": "bends NbN₄ groups"}, {"frequency_cm-1": 380, "symmetry": "A1 (∥ c)", "relative_intensity": 6, "raman_active": true, "kinetic_energy": "N 97%", "motion": "bends NbN₄ groups"}, {"frequency_cm-1": 380, "symmetry": "B2 (∥ b)", "relative_intensity": 0, "raman_active": true, "kinetic_energy": "N 77%, Nb 21%", "motion": "bends NbN₄ groups"}, {"frequency_cm-1": 381, "symmetry": "A2", "relative_intensity": null, "raman_active": true, "kinetic_energy": "N 95%", "motion": "bends NbN₄ groups"}, {"frequency_cm-1": 417, "symmetry": "B2 (∥ b)", "relative_intensity": 24, "raman_active": true, "kinetic_energy": "N 91%", "motion": "bends NbN₄ groups"}, {"frequency_cm-1": 463, "symmetry": "B1 (∥ a)", "relative_intensity": 7, "raman_active": true, "kinetic_energy": "N 96%", "motion": "bends NbN₄ groups"}, {"frequency_cm-1": 467, "symmetry": "A2", "relative_intensity": null, "raman_active": true, "kinetic_energy": "N 97%", "motion": "bends NbN₄ groups"}, {"frequency_cm-1": 472, "symmetry": "B2 (∥ b)", "relative_intensity": 1, "raman_active": true, "kinetic_energy": "N 96%", "motion": "bends NbN₄ groups"}, {"frequency_cm-1": 501, "symmetry": "A1 (∥ c)", "relative_intensity": 1, "raman_active": true, "kinetic_energy": "N 98%", "motion": "bends NbN₄ groups"}, {"frequency_cm-1": 539, "symmetry": "B1 (∥ a)", "relative_intensity": 100, "raman_active": true, "kinetic_energy": "N 80%, Nb 20%", "motion": "stretches Nb–N antisymmetrically"}, {"frequency_cm-1": 565, "symmetry": "A1 (∥ c)", "relative_intensity": 4, "raman_active": true, "kinetic_energy": "N 80%, Nb 20%", "motion": "stretches Nb–N antisymmetrically"}, {"frequency_cm-1": 586, "symmetry": "A2", "relative_intensity": null, "raman_active": true, "kinetic_energy": "N 81%, Nb 19%", "motion": "stretches Nb–N antisymmetrically"}, {"frequency_cm-1": 589, "symmetry": "A1 (∥ c)", "relative_intensity": 67, "raman_active": true, "kinetic_energy": "N 85%", "motion": "stretches Nb–N antisymmetrically"}, {"frequency_cm-1": 623, "symmetry": "B2 (∥ b)", "relative_intensity": 20, "raman_active": true, "kinetic_energy": "N 86%", "motion": "stretches Nb–N antisymmetrically"}, {"frequency_cm-1": 638, "symmetry": "B2 (∥ b)", "relative_intensity": 31, "raman_active": true, "kinetic_energy": "N 88%", "motion": "stretches Nb–N antisymmetrically"}, {"frequency_cm-1": 765, "symmetry": "A1 (∥ c)", "relative_intensity": 2, "raman_active": true, "kinetic_energy": "N 99%", "motion": "stretches Nb–N symmetrically"}, {"frequency_cm-1": 766, "symmetry": "B2 (∥ b)", "relative_intensity": 1, "raman_active": true, "kinetic_energy": "N 99%", "motion": "stretches Nb–N symmetrically"}]}, "ground_state": {"method": "r²SCAN", "program": "dft", "energy_above_hull_meV_per_atom": 21, "magnetic_order": "none"}, "notes_on_the_results": {"notes": ["The Born charges, as means over directions and each element's atoms, are 2.33 for Sr, 3.84 for La, 3.37 for Nb and −2.97 for N. A line's dipole needn't follow from the mean Born charges, since their principal values run from 2.84 to 4.42 for La, from 2.60 to 4.09 for Nb and from −4.79 to −1.73 for N.", "The stiffness against its softest strain is too small, or too uncertain, to tell whether the structure is mechanically stable."]}, "run_times": {"this_property": ["r²SCAN DFPT Γ-point phonons, permittivity and Born charges with their ground state (16 atoms, 48 k-points, further k-points of its own for the field's response): 65 s on 16 vCPUs (AMD EPYC)."]}}